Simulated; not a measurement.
{"formula": "BaAl2O(BO3)2", "space_group": "R32", "property": "point defect", "of": {"defect": "B on Al's site"}, "method": {"name": "HSE06 supercell at one k-point, with the atoms held where r²SCAN left them after a search in PBEsol, and corrected for its size", "program": "VASP 6.6.1, with our DFT code for the band gap and the permittivities, and pydefect 0.10.1 for the correction", "known_error": "This sort of defect wasn't checked systematically, but donors' levels deeper than 0.1 eV were 0.3 eV from measured ones on average, and anion vacancies' 0.5 eV."}, "notes": ["Charges from +2 to −2 were calculated, in a supercell of 48 atoms whose images lie 10.0 Å apart. There, at one mean-value k-point, away from Γ, VASP relaxed 19 defect structures with PBEsol, and then, with r²SCAN, the best at each charge that the defect held. A relaxation stops, often at its first step in the second functional, once it is predicted to gain under 4 meV more in the first or 8 meV in the second, and that gain is counted. One that runs out of steps may have up to 50 meV left. The size correction (after Kumagai and Oba) uses a static permittivity of 4.9 to 6.2 by axis.", "An electron that might trap itself beside it wasn't sought. Only the nearest neighbours are listed, so longer bonds may be left out.", "The remaining notes are on the crystal's structure and ground state.", "The gap in r²SCAN is typically 20 to 30% too narrow, by our tests."], "caution": "Some of these results are doubtful; see the notes after them.", "values": {"host_band_gap_eV": 6.39, "stable_charges": null, "transition_levels": [{"charges": "+1/0", "above_valence_band_eV": null, "below_conduction_band_eV": null}]}, "structure": {"cell": {"a": 5.022, "c": 24.519}, "sites": [["Ba", "3a", 0, 0, 0], ["Al", "6c", 0, 0, 0.4315], ["B", "6c", 0, 0, 0.2632], ["O", "3b", 0, 0, 0.5], ["O", "18f", 0.0269, 0.5748, 0.9328]], "relaxed_in": "r²SCAN", "starting_structure": "a calculated one from the Materials Project"}, "ground_state": {"method": "r²SCAN", "program": "our DFT code", "energy_above_hull_meV_per_atom": 18, "magnetic_order": "none"}, "notes_on_the_results": {"notes": ["VASP then ran HSE06 on four of the defect's structures and on the perfect cell, with the atoms held. Those are the states that were stable in r²SCAN or might become so, and the hybrid hasn't tested any other charge. The valence-band top is the perfect cell's highest level, moved by r²SCAN's step from its k-point to the true top, and the gap of 6.4 eV is HSE06's by our DFT code.", "The study in r²SCAN has these doubts. At a charge of +1, but for the move of the valence-band top to HSE06's, holes are bound hardly more deeply than in the perfect crystal, if at all, and may lie on the host. So that charge isn't counted. Whether a charge more positive than 0 is stable isn't known, since that turns on an energy that this method can't give. The hybrid ran only on its structures, so a level beside a charge of +1 isn't settled here either.", "As the Fermi level rises through the gap, the defect's charge seems to go from +1 to 0. (+1/0) isn't settled, and came out 0.82 eV above the valence-band top and 5.57 eV below the conduction-band bottom. No negative state was found to be stable in the gap (though the crossing (0/−2) lies only 0.05 eV inside the conduction band).", "Counting from the valence-band top, the study from r²SCAN's energies, in the same gap, has (+1/0) at 0.89 eV. Not all of that study's levels are settled.", "At a charge of 0, it has 4 O at 1.38 to 1.55 Å, where Al had 4 O at 1.68 to 1.77 Å. At a charge of +1, with one unpaired electron and 75% of the atoms' spin on one O, it has 3 O at 1.32 to 1.43 Å, where Al had 4 O at 1.68 to 1.77 Å (of which 1 O is now 2.57 Å away), and lies 0.6 Å off the site.", "HSE06 often makes so wide a gap too narrow, by a few tenths of an eV or, in the widest, by over 2 eV, so levels may lie further from one edge or both than is given, and one just inside the true gap may be missed."]}, "run_times": {"this_property": ["Our DFT code, r²SCAN single point (12 atoms, 64 k-points): 7 s on 4 vCPUs (AMD EPYC).", "Our DFT code, HSE06 single point with band energies (12 atoms, 32 k-points, bands at 1 k-point): 22 s on 16 vCPUs (AMD EPYC).", "Our DFT code, r²SCAN single point with band energies (12 atoms, 108 k-points, bands at 4 k-points): 10 s on 4 vCPUs (AMD EPYC).", "Our DFT code, r²SCAN DFPT Γ-point phonons, permittivity and Born charges with their ground state (12 atoms, 64 k-points, further k-points of its own for the field's response): 19 s on 16 vCPUs (AMD EPYC).", "pydefect, finite-size charge corrections, 22 runs: 2 to 4 s each on 4 vCPUs, summing to 55 s.", "Its runs, timed or not, include those on the perfect crystal, and the semilocal search for the defect's structures."]}}